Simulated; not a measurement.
{"step": "CH3C(CH)OH* → CH3C(CH)O* + H*", "face": "Cu(111)", "about": "Part of a network of reactions for the thermal atomic layer deposition of Cu on itself. The slab was cut from the crystal at rev-vdW-DF2's lattice (a = 3.608 Å), and is 6.2 Å thick, with its lowest 50% of atoms held. In rev-vdW-DF2's tests of this slab with Cl, CO and an adatom, a finer k-mesh than the energies' moved an energy of adsorption by up to 0.02 eV (1.4%), a wider cell (where the site was the same) by 0.03 eV (2.2%), and more held layers by 0.04 eV (3.0%), where the percentages are of those energies' mean size.", "method": "Plane-wave PAW DFT in our DFT code. rev-vdW-DF2 made the structures and vibrations, from starts that learned potentials proposed, and r²SCAN+rVV10, optB88-vdW and RPBE are single points on those structures. optB88-vdW is close kin to rev-vdW-DF2, so their agreement shows little, and RPBE has no dispersion, so it binds large fragments too weakly. A star marks what is adsorbed. Each fragment is alone in its cell on a clean face, where a film that grows is crowded and rough. Energies are electronic, with no zero-point energy unless they say so. The slab is Cu64, with its lowest 32 atoms held, in a cell of 0.90 nm² by 25 Å, with a dipole correction. Its k-mesh is 2×2 shifted for structures and 4×4 shifted for energies, which are extrapolated from a Gaussian smearing of 0.2 eV. Each energy had a search for lower electronic states. rev-vdW-DF2's also tested for a magnet, and the other methods have spin only where it found one. Wavenumbers are with the slab held still, so by the reduced mass the stretch of a bond to one of its atoms is too low, by up to about half where that atom is much the lighter. Reactants and products are each at their lowest found, and apart, from runs that aren't among those timed here. Atoms count as bonded within 1.22 times the sum of their covalent radii plus 0.1 Å, and hollows of different stacking aren't told apart.", "search": "The learned potential PET-MAD began 18 scans and 40 guesses with the bonds half made, and refined the lowest, which it also tried at 24 other places. Another learned potential climbed from 32 copies of the lowest tops. DFT tried 1 of the lowest paths, and a lower one may exist. Moves between sites and conformers are taken to be faster than the step. One calculator jumped between all these structures, which is the likely cause of any warning on its trajectory's energy.", "known_errors": ["Against 15 barriers of small molecules on Ru, Rh, Ir and NiAl, derived from measurements (three are those of functionals that match molecular beams, one of them RPBE), the mean absolute error was 0.41 eV (46% of the mean size) in rev-vdW-DF2, 0.50 (55%) in r²SCAN+rVV10, 0.35 (39%) in optB88-vdW and 0.16 (18%) in RPBE. On average rev-vdW-DF2 put the 7 from the gas 0.56 eV (77%) too low, the 5 splittings on the surface 0.29 eV (31%) too low and the 3 recombinations 0.28 eV (22%) too high. In rev-vdW-DF2, 29 differences between them of over 0.2 eV (0.87 on average) were 58% off, and 86% had the right sign. So rev-vdW-DF2 missed our pass mark (0.2 eV and 25%, with differences under 50% off and 85% right in sign). RPBE met it. Trends between faces are barely tested. No measured case had a halogen, a precursor or a large ligand, or was on Mo or a silicide.", "A random 162 steps were searched again on PET-MAD alone, about three times as hard and from another seed. In rev-vdW-DF2 its top was over 0.1 eV lower (about 14% of a typical barrier) in 24, and that much higher in 11. Only 10 of the lower ones were converged saddles that lead to the products, and those were at most 0.5 eV lower.", "As a test of the program alone, VASP made r²SCAN+rVV10 single points on the same structures for 1099 steps of smaller fragments without spin. Its barriers differed from our DFT code's by a mean 0.004 eV (0.6% of their mean size), and by at most 0.03."], "outcome": "The top is a saddle that was converged on DFT's forces, with a negative curvature along its mode. DFT relaxations from its two sides gave the structures before and after it. Those could stop at 0.05 eV/Å, so either may be a shelf and no true minimum.", "top_above_the_reactants_eV": {"rev-vdW-DF2": 0.8, "r²SCAN+rVV10": 0.76, "optB88-vdW": 0.83, "RPBE": 0.94, "range": "0.18 eV, 22% of their mean size (0.07 eV without RPBE)"}, "reaction_energy_eV": {"rev-vdW-DF2": -0.12, "r²SCAN+rVV10": -0.33, "optB88-vdW": -0.12, "RPBE": 0.05, "range": "0.38 eV, 245% of their mean size (0.21 eV without RPBE)", "signs": "differ, but only by RPBE's"}, "rates": {"about": "By transition-state theory, at kT/h over the highest in free energy of the top and the two sides, with no tunnelling, diffusion or count of equivalent paths. Where two fragments meet, a constant is per site, and is to be multiplied by both coverages. The adsorbate's atoms vibrate harmonically on a rigid slab, with imaginary modes and those under 50 cm⁻¹ raised to that, which understates the entropy of what is loosely bound.", "°C": [200, 300, 400], "forward": {"rev-vdW-DF2_zero_point_change_to_the_top_eV": -0.2, "rev-vdW-DF2_prefactor_over_the_top_at_300_°C_per_s": "5.0e+12", "log10_rate_constant_per_s": {"rev-vdW-DF2": [6.3, 7.5, 8.3], "r²SCAN+rVV10": [6.6, 7.8, 8.6], "optB88-vdW": [6.0, 7.2, 8.1], "RPBE": [4.7, 6.2, 7.2], "range": [1.9, 1.6, 1.4], "range_without_RPBE": [0.6, 0.6, 0.5]}}, "backward": {"rev-vdW-DF2_zero_point_change_to_the_top_eV": -0.08, "rev-vdW-DF2_prefactor_over_the_top_at_300_°C_per_s": "1.6e+13", "log10_rate_constant_per_s": {"rev-vdW-DF2": [4.2, 5.8, 7.0], "r²SCAN+rVV10": [2.3, 4.2, 5.6], "optB88-vdW": [3.8, 5.5, 6.7], "RPBE": [4.4, 6.0, 7.2], "range": [2.1, 1.8, 1.6], "range_without_RPBE": [1.9, 1.6, 1.4]}}}, "in_rev-vdW-DF2": {"apart": {"CH3C(CH)OH*": "C to 3 Cu", "CH3C(CH)O*": "C to 3 Cu; O to 1 Cu", "H*": "H to 3 Cu"}, "along_the_path": {"before": {"eV_against_the_top_on_the_structures_mesh": -0.8, "parting_O8–H9_Å": 1.0, "bonded": "C to 3 Cu"}, "top": {"eV_against_the_top_on_the_structures_mesh": 0.0, "parting_O8–H9_Å": 1.5, "bonded": "C to 3 Cu; H to 2 Cu"}, "after": {"eV_against_the_top_on_the_structures_mesh": -0.6, "parting_O8–H9_Å": 2.67, "bonded": "C to 3 Cu; C to 1 Cu; O to 2 Cu; H to 3 Cu"}}, "at_the_top": {"bonds_to_the_slab_Å": {"C1–Cu(s)": [2.04, 2.06, 2.28], "H9–Cu(s)": [1.77, 1.8]}, "own_bonds_Å": {"C1–H2": 1.11, "C1–C3": 1.41, "C3–C4": 1.51, "C4–H5": 1.1, "C4–H6": 1.1, "C4–H7": 1.1, "C3–O8": 1.3}, "bader_charge_e": -0.64, "bader_charges_e": {"C1": -0.45, "H2": 0.01, "C3": 0.7, "C4": 0.03, "H5": 0.01, "H6": 0.04, "H7": 0.03, "O8": -1.05, "H9": 0.04}, "work_function_eV": {"clean": 5.02, "with_it": 4.57}, "d_band_centre_of_the_bonded_atoms_when_clean_eV": -2.44, "largest_move_of_a_slab_atom_Å": 0.1, "wavenumbers_cm-1": "1027i 50 61 96 122 169 230 282 478 538 586 703 716 895 920 991 999 1134 1286 1340 1357 1416 1435 2891 2952 3010 3050", "structure_Å": "C1 0.00 0.00 1.56; H2 0.18 -0.98 2.05; C3 0.07 1.04 2.51; C4 0.58 0.79 3.91; H5 0.92 -0.25 4.05; H6 1.41 1.47 4.12; H7 -0.22 1.01 4.63; O8 -0.29 2.27 2.30; H9 -1.22 2.19 1.13; Cu(s) 0.00 -1.67 0.01; Cu(s) -1.31 0.51 0.08; Cu(s) 1.33 0.53 0.08; Cu(s) -2.53 2.75 0.03; Cu(s) 0.02 2.81 0.02"}}, "run_times": ["a search for a fragment's poses with the learned potential PET-MAD (73 atoms): 648 s on 16 vCPUs (Intel Xeon).", "a search for a step's saddles with the learned potential PET-MAD (73 atoms): 395 s on 16 vCPUs (AMD EPYC).", "rev-vdW-DF2 search for a saddle and its ends in our DFT code, with the learned potential PET-MAD choosing the steps (73 atoms): 357 s on 16 vCPUs (AMD EPYC).", "rev-vdW-DF2 relaxation of a slab in our DFT code (64 atoms): 33 s on 16 vCPUs (AMD EPYC).", "rev-vdW-DF2 single point on a slab in our DFT code, with a search for lower electronic states, 3 runs (64 to 73 atoms): 22 to 346 s each on 16 vCPUs (AMD EPYC).", "r²SCAN+rVV10 single point on a slab in our DFT code, with a search for lower electronic states, 2 runs (64 to 73 atoms): 210 to 257 s each on 16 vCPUs (AMD EPYC).", "optB88-vdW single point on a slab in our DFT code, with a search for lower electronic states, 2 runs (64 to 73 atoms): 72 to 73 s each on 16 vCPUs (AMD EPYC, Intel Xeon).", "RPBE single point on a slab in our DFT code, with a search for lower electronic states, 2 runs (64 to 73 atoms): 50 to 143 s each on 16 vCPUs (AMD EPYC, Intel Xeon).", "searches for saddles and their ends with a learned potential, and not DFT (73 atoms): 26 s on one shared H100.", "rev-vdW-DF2 force constants of an adsorbate by finite differences in our DFT code, 2 runs (73 atoms): 326 to 714 s each on 16 vCPUs (AMD EPYC, Intel Xeon)."]}